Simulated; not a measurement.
{"material": "ZnO with La on 4.17% of the cation sites and compensating vacancies on 2.08% of the cation sites, stress-free", "wanted": "its permittivity, stiffness and piezoelectric constants", "series": ["ZnO with 2 X on cation sites and 1 cation vacancy, in a cell of 48 formula units, stress-free: the element X changes", "ZnO with 2n La on cation sites and n cation vacancies, in a cell of 48 formula units, stress-free: the number n changes"], "method": "Plane-wave PAW DFT in our DFT code, at 0 K, in a neutral periodic cell of 48 formula units, Zn45La2O48, with a smooth cutoff centred at 570 eV (510 in HSE06). Structures were searched with the learned potential PET-MAD, and relaxed on the forces of r²SCAN+rVV10. The cations are in one fixed quasi-random arrangement. Vacancies and guest anions are on the lowest sites that a search of the stress-free phase found. The cell's a and c are relaxed, and it keeps its hexagonal shape. Values in r²SCAN, PBEsol, LDA and HSE06 are each relaxed again in that functional, on its own lattice. Gaps are between the last filled and the first empty level on four k-points that include Γ, after a search for lower electronic states. Optical permittivities and Born charges are by perturbation theory, on k-points that our DFT code refines. The ions' harmonic response, the stiffness and the Berry phases are by finite differences on a shifted 2×2×2 k-mesh, and in HSE06 on those four points.", "definitions": "Permittivities are relative and at fixed strain, stiffnesses are at fixed field, and piezoelectric constants are the proper ones. All are those of one domain, with no part from moving walls, hopping defects or a change of phase. Axis 3 is c, from a cation to the anion that it bonds along c, and the tensors are averaged about it. d33f = e33/C33 and e31f = e31 − e33·C13/C33 are a clamped film's, kt² = e33²/(e33² + ε₀·ε33·C33), and the sound speed is the longitudinal one at open circuit. The effective polar frequency is that at which one vibration with all the Born charges' strength would give the ions' part of the permittivity. The shifts are means along axis 3, for a field or a strain along it, and linearity is tested only there. Coordinations are Hoppe's effective ones.", "known_errors": ["Mean errors of r²SCAN+rVV10 against measurements at room temperature, with marks that were set beforehand: undoped wurtzites' stiffness, 5% on 15 values (mark 10%); undoped wurtzites' piezoelectric constants, 17% on 6 values (mark 20%); undoped wurtzites' static permittivity, 8% on 5 values (mark 15%); d33 in wurtzite alloys other than AlScN, 57% on 4 values (mark 30%), which misses; their gain in d33, 37% on 6 changes with doping (mark 50%); wurtzites' optical permittivity, 12% on 11 values (mark 10%) and 37% on 5 changes with doping (mark 50%), which misses.", "For ZnO and its alloys alone, the sizes were off by these amounts: static permittivity +12 to +18% (2 values); constants e +9 to +43% (3 values); constants d +71 to +122% (2 values); stiffness −19 to +14% (5 values); optical permittivity +13 to +20% (7 values).", "Most alloys' measured values are films' or resonators', and laboratories differ by up to about half, so that error may not all be the method's. Strained films, GaN's piezoelectric constants and hosts other than AlN, GaN and ZnO weren't checked against measurements.", "Against denser k-meshes, in three alloys, the semilocal permittivities, stiffnesses and e33 moved by 0.2% at most, and the shears' e by under 2%.", "In 8 polar cells VASP, along our DFT code's patterns of shifts, differed on average by 12.6% in the ions' part of ε33, 1.2% in e33 and 0.3% in C33.", "In 12 nitride alloys, the standard deviation between two or three quasi-random arrangements was 0 to 8% in e33, 1 to 12% in d33f and 0 to 5% in ε33."], "phases": {"wurtzite": {"static_permittivity_33": {"r²SCAN+rVV10": 10.9, "r²SCAN": 10.94, "PBEsol": 11.8, "LDA": 11.27, "HSE06": 10.06}, "static_permittivity_11": {"r²SCAN+rVV10": 10.94, "r²SCAN": 10.68, "PBEsol": 11.36, "LDA": 11.39, "HSE06": 9.38}, "optical_permittivity_33": {"r²SCAN+rVV10": 4.39, "r²SCAN": 4.34, "PBEsol": 5.08, "LDA": 4.94, "HSE06": 3.8}, "optical_permittivity_11": {"r²SCAN+rVV10": 4.3, "r²SCAN": 4.25, "PBEsol": 4.98, "LDA": 4.84, "HSE06": 3.72}, "e33_C_per_m2": {"r²SCAN+rVV10": 1.45, "r²SCAN": 1.4, "PBEsol": 1.33, "LDA": 1.48, "HSE06": 1.17}, "e31_C_per_m2": {"r²SCAN+rVV10": -0.52, "r²SCAN": -0.5, "PBEsol": -0.53, "LDA": -0.5, "HSE06": -0.5}, "e15_C_per_m2": {"r²SCAN+rVV10": -0.44, "r²SCAN": -0.42, "PBEsol": -0.43, "LDA": -0.41, "HSE06": -0.43}, "d33_pm_per_V": {"r²SCAN+rVV10": 13.9, "r²SCAN": 13.2, "PBEsol": 13.1, "LDA": 13.3, "HSE06": 10.6}, "d31_pm_per_V": {"r²SCAN+rVV10": -6.4, "r²SCAN": -6.0, "PBEsol": -6.2, "LDA": -6.1, "HSE06": -5.1}, "d15_pm_per_V": {"r²SCAN+rVV10": -13.4, "r²SCAN": -12.0, "PBEsol": -13.0, "LDA": -12.1, "HSE06": -10.8}, "d33f_pm_per_V": {"r²SCAN+rVV10": 7.49, "r²SCAN": 7.25, "PBEsol": 6.89, "LDA": 7.27, "HSE06": 5.86}, "e31f_C_per_m2": {"r²SCAN+rVV10": -1.24, "r²SCAN": -1.19, "PBEsol": -1.18, "LDA": -1.24, "HSE06": -1.05}, "thickness_coupling_kt2_percent": {"r²SCAN+rVV10": 10.1, "r²SCAN": 9.5, "PBEsol": 8.0, "LDA": 9.8, "HSE06": 7.2}, "C33_GPa": {"r²SCAN+rVV10": 193, "r²SCAN": 193, "PBEsol": 193, "LDA": 204, "HSE06": 200}, "C11_GPa": {"r²SCAN+rVV10": 178, "r²SCAN": 182, "PBEsol": 178, "LDA": 187, "HSE06": 189}, "C12_GPa": {"r²SCAN+rVV10": 110, "r²SCAN": 111, "PBEsol": 108, "LDA": 116, "HSE06": 106}, "C13_GPa": {"r²SCAN+rVV10": 96, "r²SCAN": 96, "PBEsol": 96, "LDA": 101, "HSE06": 93}, "C44_GPa": {"r²SCAN+rVV10": 33, "r²SCAN": 35, "PBEsol": 33, "LDA": 34, "HSE06": 40}, "sound_speed_along_c_km_per_s": {"r²SCAN+rVV10": 6.08, "r²SCAN": 6.09, "PBEsol": 6.02, "LDA": 6.14, "HSE06": 6.16}, "gap_eV": {"r²SCAN+rVV10": 1.42, "r²SCAN": 1.46, "PBEsol": 0.93, "LDA": 1.02, "HSE06": 2.66}, "lattice_constants_A": {"r²SCAN+rVV10": [3.236, 5.235], "r²SCAN": [3.248, 5.254], "PBEsol": [3.241, 5.253], "LDA": [3.199, 5.19], "HSE06": [3.264, 5.265]}, "what_explains_them_in_r²SCAN+rVV10": {"c_over_a": 1.618, "mean_u": 0.3785, "least_and_most_buckling_of_a_column_A": [0.45, 0.76], "volume_per_cation_site_A3": 23.74, "density_g_per_cm3": 5.811, "by_element": {"Zn": {"coordination": 4.0, "bond_A": 1.97, "bader_charge_e": 1.28, "born_charge_11_33_e": [2.07, 2.13], "shift_against_O_pm_per_MV_per_cm": 0.38, "shift_against_O_pm_per_percent_of_strain": 1.48}, "La": {"coordination": 4.5, "bond_A": 2.348, "bader_charge_e": 2.09, "born_charge_11_33_e": [3.9, 4.38], "shift_against_O_pm_per_MV_per_cm": 0.39, "shift_against_O_pm_per_percent_of_strain": 0.6}, "O": {"coordination": 3.8, "bond_A": 1.974, "bader_charge_e": -1.29, "born_charge_11_33_e": [-2.11, -2.18]}}, "largest_shear_stress_that_the_held_shape_leaves_GPa": 0.8, "vacancies'_and_guest_anions'_sites": [{"what": "cation vacancy", "bonded_sites": ["O", "O", "O", "O"], "nearest_dopant_A": 3.2}], "effective_polar_frequency_11_33_per_cm": [329, 345], "ions'_part_of_the_permittivity_33": {"linear": 6.5, "between fields of ±1 MV/cm": 6.5}, "with_the_ions_clamped": {"e33_C_per_m2": -0.67, "C33_GPa": 301}, "ions'_part_of_e33_C_per_m2": {"linear": 2.12, "between strains of ±0.5%": 2.12}}}}, "changes": {"from": "ZnO, stress-free", "the wurtzite phase's static permittivity along c": {"r²SCAN+rVV10": 1.38, "r²SCAN": 1.29, "PBEsol": 0.94, "LDA": 1.16, "HSE06": 1.02, "methods_agree_on_the_sign": "yes"}, "the wurtzite phase's e33, in C/m²": {"r²SCAN+rVV10": 0.12, "r²SCAN": 0.14, "PBEsol": 0.08, "LDA": 0.16, "HSE06": 0.01, "methods_agree_on_the_sign": "too close to tell"}, "the wurtzite phase's d33 with its plane clamped, in pm/V": {"r²SCAN+rVV10": 1.54, "r²SCAN": 1.54, "PBEsol": 1.14, "LDA": 1.76, "HSE06": 0.56, "methods_agree_on_the_sign": "yes"}, "the wurtzite phase's thickness coupling kt², in %": {"r²SCAN+rVV10": 1.5, "r²SCAN": 1.7, "PBEsol": 1.1, "LDA": 2.3, "HSE06": 0.1, "methods_agree_on_the_sign": "too close to tell"}, "the wurtzite phase's C33, in GPa": {"r²SCAN+rVV10": -30, "r²SCAN": -28, "PBEsol": -24, "LDA": -35, "HSE06": -19, "methods_agree_on_the_sign": "yes"}}, "r²SCAN+rVV10_structure_of_the_wurtzite_phase": {"cell_A": [[9.709, 0.0, 0.0], [0.0, 11.211, 0.0], [0.0, 0.0, 10.47]], "fractional_positions": {"Zn": "0.9998 0.0052 0.0000; 0.1678 0.2543 0.0003; 0.0032 0.1725 0.2498; 0.1649 0.4195 0.2530; 0.0165 0.0020 0.4989; 0.1793 0.2465 0.4988; 0.0039 0.1712 0.7498; 0.1681 0.4192 0.7478; 0.9995 0.5018 0.0003; 0.1611 0.7517 0.9988; 0.9868 0.6675 0.2423; 0.1642 0.9186 0.2469; 0.9975 0.4911 0.4996; 0.1399 0.7311 0.4918; 0.0011 0.6673 0.7526; 0.1635 0.9183 0.7550; 0.3275 0.0072 0.9974; 0.4993 0.2516 0.9996; 0.3310 0.1689 0.2585; 0.4963 0.4127 0.2476; 0.4982 0.2472 0.4976; 0.3341 0.1670 0.7458; 0.4945 0.4161 0.7547; 0.3299 0.5026 0.0012; 0.4926 0.7502 0.9880; 0.3105 0.6701 0.2473; 0.5012 0.9340 0.2198; 0.3376 0.5079 0.4972; 0.3313 0.6683 0.7476; 0.5132 0.9271 0.7753; 0.6770 0.0109 0.9967; 0.8340 0.2536 0.9992; 0.6688 0.1725 0.2509; 0.8298 0.4171 0.2481; 0.6854 0.0001 0.4901; 0.8399 0.2468 0.4999; 0.6678 0.1719 0.7433; 0.8358 0.4182 0.7548; 0.6639 0.5058 0.9952; 0.8253 0.7536 0.9901; 0.8397 0.9248 0.2495; 0.6686 0.4865 0.5168; 0.8373 0.7553 0.5163; 0.6558 0.6721 0.7248; 0.8361 0.9249 0.7473", "La": "0.3828 0.8833 0.5211; 0.6374 0.6851 0.2919", "O": "0.0028 0.0075 0.1874; 0.1691 0.2551 0.1890; 0.0074 0.1673 0.4385; 0.1702 0.4171 0.4414; 0.0042 0.0051 0.6876; 0.1693 0.2532 0.6880; 0.0010 0.1710 0.9385; 0.1649 0.4198 0.9373; 0.9976 0.5002 0.1892; 0.1495 0.7531 0.1856; 0.9790 0.6551 0.4314; 0.1613 0.8994 0.4332; 0.0001 0.5022 0.6883; 0.1651 0.7539 0.6804; 0.9952 0.6680 0.9399; 0.1642 0.9183 0.9414; 0.3256 0.0070 0.1866; 0.4988 0.2479 0.1886; 0.3394 0.1571 0.4426; 0.5013 0.4182 0.4376; 0.3381 0.9972 0.7089; 0.4996 0.2524 0.6871; 0.3325 0.1719 0.9368; 0.4957 0.4189 0.9431; 0.3319 0.5036 0.1910; 0.4619 0.7640 0.1728; 0.3243 0.6743 0.4353; 0.5638 0.8941 0.3931; 0.3338 0.5034 0.6866; 0.4881 0.7680 0.7011; 0.3237 0.6669 0.9354; 0.5036 0.9257 0.9574; 0.6780 0.0101 0.1818; 0.8356 0.2520 0.1878; 0.6710 0.1674 0.4394; 0.8309 0.4116 0.4375; 0.6661 0.0032 0.6811; 0.8371 0.2528 0.6884; 0.6673 0.1741 0.9326; 0.8324 0.4201 0.9424; 0.6625 0.4971 0.1866; 0.8291 0.7604 0.1818; 0.6729 0.6589 0.5002; 0.8521 0.9141 0.4387; 0.6647 0.4954 0.7035; 0.8371 0.7564 0.7020; 0.6599 0.6706 0.9307; 0.8359 0.9222 0.9351"}}, "run_times": ["one phase's search with PET-MAD, and its r²SCAN+rVV10 relaxations in our DFT code, 2 runs (95 atoms): 696 to 951 s each on 8 vCPUs (Intel Xeon).", "r²SCAN+rVV10 relaxations and responses to fields and strains, for 1 phase, in our DFT code (95 atoms): 3,917 s on 16 vCPUs (AMD EPYC).", "the phases relaxed again in r²SCAN, in our DFT code, with steps from PET-MAD (95 atoms): 80 s on 8 vCPUs (Intel Xeon).", "r²SCAN relaxations and responses to fields and strains, for 1 phase, in our DFT code (95 atoms): 5,948 s on 16 vCPUs (Intel Xeon).", "the phases relaxed again in PBEsol, in our DFT code, with steps from PET-MAD (95 atoms): 102 s on 8 vCPUs (AMD EPYC).", "PBEsol relaxations and responses to fields and strains, for 1 phase, in our DFT code (95 atoms): 2,324 s on 16 vCPUs (AMD EPYC).", "the phases relaxed again in LDA, in our DFT code, with steps from PET-MAD (95 atoms): 49 s on 8 vCPUs (Intel Xeon).", "LDA relaxations and responses to fields and strains, for 1 phase, in our DFT code (95 atoms): 2,896 s on 16 vCPUs (AMD EPYC).", "HSE06 relaxations and responses to fields and strains, for 1 phase, in our DFT code (95 atoms): 16,563 s on 16 vCPUs (Intel Xeon)."]}